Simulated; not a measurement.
{"material": "amorphous Zr₆₇Hf₃₃ oxynitride with 38% N", "family": "amorphous high-κ oxides", "design": {"base": "Zr", "second": "Hf", "second_percent": 33, "third": null, "third_percent": 0, "fourth": null, "fourth_percent": 0, "nitrogen": 38}, "nominal_atomic_percent": {"Hf": 12.31, "N": 23.82, "O": 38.87, "Zr": 24.99}, "method": "One cell of this glass, which learned potentials quenched from the melt and DFT then relaxed. One cell's values scatter about the glass's. Springs kept the hot anions from pairing. So fast a quench leaves more disorder than a real glass has, and the composition may really crystallise or unmix. VASP then calculated the cells in r²SCAN+rVV10 at one k-point, without spin. A cell counts as relaxed if no force is over 0.15 eV/Å. A learned potential proposes how the ions follow a strain or a field, and directions in which it slides are pinned. That can leave one cell's modulus a fifth too high. The moduli are Voigt's averages, an upper bound. Neighbours are counted within 1.32 times the cation's usual distance to its three nearest anions, and their means are over the cations. The mean bond length averages each kind of bond's median. The formation energy is from the elements' crystals and molecules, whose runs had their own cutoff and k-meshes, with no correction. The electrons' responses are plain r²SCAN's. The spectrum is of independent electrons on a finer mesh, with the empty bands raised by HSE06's shift. Tauc's line is fitted where α is 30,000 to 200,000 per cm, and no gap is given where it ends well below the cells' lowest transitions. The index is at 633 nm, from ε∞ in a finite field, with that spectrum's dispersion.", "check_against_measurements": {"summary": "Against measurements on dense films and bulk glasses of oxides and oxynitrides, this method's mean error, and its root-mean-square error in a change, were: density 1% low and 5% (45 cases); Young's modulus 18% low and 21% (29 cases); index 1% high and 3% (34 cases); dielectric constant κ 3% low and 37% (76 cases); Tauc gap 13% low and 23% (31 cases, and 1 with no value). Over amorphous materials of all sorts, they were 1% high and 2% for 50 bond lengths, and 1% high and 13% for 53 coordination numbers. No formation energy or thermal conductivity was compared.", "properties": {"density": {"bar": "met", "least_change_taken_as_resolved": "12%"}, "Young's modulus": {"bar": "missed, with an error in a change of 21% (23% among films), against a bar of 11% and 64% for predicting no change", "least_change_taken_as_resolved": "26%"}, "refractive index": {"bar": "missed, with an error in a change of 4.1% among films, against a bar of 3.5% and 19% for predicting no change", "least_change_taken_as_resolved": "7%"}, "dielectric constant κ": {"bar": "missed, with an error in a change of 37% (45% among films), against a bar of 15% and 90% for predicting no change", "least_change_taken_as_resolved": "57%"}, "Tauc gap": {"bar": "missed, with an error in a change of 23%, against a bar of 9% and 39% for predicting no change", "least_change_taken_as_resolved": "26%"}, "mean bond length": {"bar": "missed, with an error in a change of 2.7% among films, against a bar of 2% and 22% for predicting no change", "least_change_taken_as_resolved": "4%"}, "mean coordination number": {"bar": "missed, with an error in a change of 13% (15% among films), against a bar of 10% and 69% for predicting no change", "least_change_taken_as_resolved": "17%"}}}, "known_limit": "In the comparison with measurements, five of nine films with much La or Zr had a calculated κ of 1.6 to 1.8 times the measured one, though two of LaLuO₃ had a third too little. So a rise in κ that comes from adding either may not be real.", "atoms_in_the_cell": {"Hf": 12, "N": 24, "O": 38, "Zr": 25}, "density_g_per_cm3": 6.887, "youngs_modulus_gpa": 138.328, "mean_coordination": 5.865, "mean_bond_length_angstrom": 2.139, "formation_energy_ev_per_atom": -2.864, "bulk_modulus_gpa": 118.85, "shear_modulus_gpa": 52.958, "failures": [], "structure_from_the_learned_potential": {"cubic_cell_side_angstrom": 10.898, "positions_angstrom": {"Hf": [[0.102, 5.761, 6.54], [5.407, 1.958, 1.446], [0.65, 2.133, 4.873], [0.151, 2.935, 10.044], [9.472, 8.372, 7.52], [3.396, 6.065, 6.861], [8.407, 2.83, 8.221], [4.549, 9.857, 0.783], [8.709, 0.119, 5.695], [3.085, 9.319, 8.363], [7.712, 7.654, 0.854], [5.537, 1.115, 8.735]], "N": [[6.633, 9.463, 0.86], [6.047, 3.826, 0.546], [10.836, 7.716, 5.977], [3.338, 2.342, 1.471], [7.453, 1.746, 9.568], [7.601, 1.28, 1.468], [7.691, 7.265, 7.592], [0.785, 0.871, 9.942], [10.301, 6.597, 8.475], [4.952, 1.316, 6.478], [6.448, 6.625, 10.223], [4.984, 0.742, 10.674], [0.488, 4.286, 5.039], [2.836, 6.881, 5.025], [6.795, 0.387, 4.688], [5.871, 8.828, 4.15], [0.849, 7.655, 0.512], [4.505, 2.977, 8.686], [4.084, 5.346, 2.457], [0.778, 0.946, 3.11], [3.223, 10.057, 4.388], [1.348, 4.77, 2.361], [2.519, 10.536, 0.97], [7.233, 4.529, 8.151]], "O": [[5.002, 0.15, 2.455], [9.58, 2.401, 3.999], [9.056, 5.342, 6.066], [8.562, 9.018, 5.76], [10.626, 0.594, 5.814], [5.545, 2.822, 3.388], [4.728, 9.018, 7.171], [10.377, 2.394, 8.188], [9.558, 10.385, 7.822], [8.147, 4.279, 2.412], [0.717, 5.053, 10.663], [1.795, 9.859, 6.867], [1.085, 9.17, 9.21], [9.078, 10.474, 3.698], [7.281, 4.125, 4.89], [7.968, 1.888, 6.516], [9.724, 10.475, 0.742], [9.169, 4.009, 9.85], [2.125, 3.165, 10.1], [9.877, 6.278, 3.372], [4.354, 8.604, 9.987], [2.62, 2.535, 4.301], [6.351, 6.624, 2.049], [9.091, 6.205, 0.45], [5.209, 6.174, 7.718], [6.614, 10.204, 8.785], [4.019, 8.139, 1.846], [0.545, 8.828, 3.511], [1.741, 5.159, 7.604], [1.625, 1.846, 6.79], [3.371, 0.413, 8.627], [8.35, 8.519, 9.864], [3.825, 4.295, 5.908], [5.743, 6.048, 4.712], [8.333, 8.352, 2.618], [2.673, 7.355, 8.25], [10.123, 2.559, 0.914], [3.696, 5.47, 10.369]], "Zr": [[7.822, 10.701, 10.576], [4.76, 6.642, 0.721], [2.765, 0.745, 2.916], [9.329, 4.418, 4.198], [6.331, 2.211, 5.218], [2.837, 1.304, 10.484], [2.713, 4.253, 0.934], [9.703, 8.232, 4.136], [4.526, 7.407, 3.719], [0.015, 6.109, 1.481], [0.727, 9.8, 0.219], [3.447, 2.609, 6.949], [6.17, 4.756, 3.048], [7.021, 10.055, 2.971], [6.217, 8.184, 8.756], [8.477, 5.983, 9.329], [6.935, 5.704, 6.451], [4.983, 10.189, 5.429], [1.754, 8.763, 5.105], [9.821, 1.025, 2.346], [1.157, 6.764, 9.539], [8.072, 3.154, 0.645], [2.456, 4.643, 4.041], [5.513, 4.527, 9.465], [0.536, 0.409, 7.888]]}}, "structure_relaxed_by_dft": {"cubic_cell_side_angstrom": 10.897, "positions_angstrom": {"Hf": [[0.109, 5.77, 6.535], [5.399, 1.973, 1.455], [0.658, 2.13, 4.873], [0.151, 2.937, 10.045], [9.461, 8.385, 7.553], [3.405, 6.053, 6.858], [8.417, 2.834, 8.221], [4.558, 9.862, 0.768], [8.703, 0.126, 5.705], [3.068, 9.311, 8.373], [7.717, 7.65, 0.855], [5.565, 1.106, 8.734]], "N": [[6.644, 9.456, 0.851], [6.063, 3.832, 0.539], [10.836, 7.732, 5.984], [3.334, 2.354, 1.457], [7.471, 1.733, 9.562], [7.613, 1.283, 1.464], [7.702, 7.261, 7.585], [0.795, 0.876, 9.937], [10.311, 6.598, 8.47], [4.953, 1.315, 6.487], [6.443, 6.628, 10.224], [4.989, 0.748, 10.67], [0.498, 4.282, 5.038], [2.821, 6.86, 5.025], [6.786, 0.394, 4.685], [5.86, 8.842, 4.16], [0.878, 7.658, 0.524], [4.512, 2.963, 8.698], [4.059, 5.357, 2.452], [0.774, 0.928, 3.12], [3.22, 10.054, 4.391], [1.332, 4.766, 2.364], [2.533, 10.549, 0.954], [7.232, 4.533, 8.167]], "O": [[5.012, 0.154, 2.44], [9.59, 2.389, 4.008], [9.066, 5.318, 6.076], [8.562, 9.023, 5.783], [10.615, 0.595, 5.816], [5.543, 2.844, 3.371], [4.703, 8.999, 7.161], [10.389, 2.405, 8.185], [9.535, 10.411, 7.832], [8.149, 4.276, 2.416], [0.716, 5.051, 10.674], [1.789, 9.854, 6.873], [1.09, 9.149, 9.215], [9.071, 10.473, 3.711], [7.276, 4.133, 4.882], [7.945, 1.895, 6.52], [9.718, 10.46, 0.742], [9.173, 4.009, 9.845], [2.128, 3.175, 10.082], [9.873, 6.282, 3.386], [4.341, 8.587, 9.999], [2.624, 2.532, 4.301], [6.329, 6.639, 2.037], [9.083, 6.187, 0.461], [5.224, 6.191, 7.715], [6.601, 10.182, 8.782], [4.022, 8.161, 1.848], [0.54, 8.815, 3.511], [1.744, 5.153, 7.608], [1.62, 1.835, 6.776], [3.39, 0.399, 8.621], [8.382, 8.471, 9.844], [3.852, 4.284, 5.924], [5.736, 6.07, 4.706], [8.311, 8.344, 2.63], [2.694, 7.342, 8.247], [10.127, 2.555, 0.918], [3.679, 5.489, 10.358]], "Zr": [[7.83, 10.702, 10.578], [4.745, 6.681, 0.687], [2.751, 0.728, 2.899], [9.334, 4.41, 4.196], [6.32, 2.225, 5.208], [2.848, 1.323, 10.461], [2.696, 4.265, 0.924], [9.685, 8.246, 4.144], [4.507, 7.422, 3.714], [0.013, 6.116, 1.497], [0.738, 9.794, 0.232], [3.439, 2.605, 6.965], [6.172, 4.784, 3.046], [7.012, 10.05, 2.975], [6.198, 8.157, 8.727], [8.498, 5.982, 9.331], [6.94, 5.701, 6.455], [4.976, 10.195, 5.448], [1.741, 8.752, 5.108], [9.815, 1.019, 2.342], [1.187, 6.747, 9.539], [8.08, 3.161, 0.648], [2.47, 4.639, 4.034], [5.506, 4.525, 9.473], [0.523, 0.41, 7.871]]}}, "run_times": ["melt and quench on the learned potential PET-MAD-S 1.6 (with VASP's single points, to correct its pressure), 6 runs (99 to 102 atoms): 8,343 to 12,632 s each on 4 vCPUs (AMD EPYC).", "r²SCAN+rVV10 relaxation in VASP, 6 runs (99 to 102 atoms): 433 to 1,970 s each on 16 vCPUs (AMD EPYC, Intel Xeon).", "r²SCAN response to a field in VASP, 4 runs (99 to 102 atoms): 1,066 to 2,966 s each on 16 vCPUs (AMD EPYC, Intel Xeon).", "r²SCAN+rVV10 force constants in VASP, 4 runs (99 to 102 atoms): 770 to 927 s each on 16 vCPUs (AMD EPYC).", "r²SCAN+rVV10 elastic constants in VASP, 6 runs (99 to 102 atoms): 806 to 2,404 s each on 16 vCPUs (AMD EPYC, Intel Xeon).", "HSE06 levels in VASP, 4 runs (99 to 102 atoms): 327 to 380 s each on 16 vCPUs (AMD EPYC).", "r²SCAN optical spectrum in VASP, 4 runs (99 to 102 atoms): 482 to 1,195 s each on 16 vCPUs (AMD EPYC, Intel Xeon)."]}